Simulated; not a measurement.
{"formula": "La6MgCu", "space_group": "I4/mmm", "property": "magnetic ground state among collinear orders", "method": {"name": "r²SCAN", "program": "dft", "known_error": "On metals with no moment on V to Ni or in an f shell in our tests, it told rightly whether a magnet has a net moment or is an antiferromagnet in 4 of 7, gave moments to 7 of 18 that have no magnetic order, and made weak magnets' moments several times too large. Its competing phases and elements may have used any of our builds. Put on one zero, their energies agreed within 0.13 meV per atom in nine of ten, but about one magnetic run in fifty ended in another state."}, "notes": ["The moments are spins alone, and a site's is that within a sphere whose radius is about 0.4 of its atom's shortest bond.", "A label such as La2 counts that element's sites, in the structure's order.", "r²SCAN can give a metal moments that are too large, or that the real one lacks, and can choose the wrong order."], "caution": "Some of these results are doubtful; see the notes after them.", "values": {"magnetic_order": "antiferromagnetic", "kind_of_order_is_decided_in_this_method": true, "net_moment_μB_per_formula_unit": 0.0, "site_moments_μB": {"La2": [0.25, -0.25], "Mg": [0.09, -0.09], "Cu": [0.04, -0.04]}, "list_of_orders": [{"order": "the ground state's order (spins opposed in none of the La2–La2 pairs at 3.75 Å and all at 5.11 Å)", "energy_meV_per_magnetic_atom": -53}, {"order": "spins opposed in all of the La2–La2 pairs at 3.75 Å and all at 5.11 Å", "energy_meV_per_magnetic_atom": -23}, {"order": "parallel spins (no moment on La)", "energy_meV_per_magnetic_atom": 0}, {"order": "no moments", "energy_meV_per_magnetic_atom": 0.4}]}, "structure": {"cell": {"a": 5.418, "c": 18.082}, "sites": [["La", "4e", 0, 0, 0.2479], ["La", "8g", 0, 0.5, 0.105], ["Mg", "2a", 0, 0, 0], ["Cu", "2b", 0, 0, 0.5]], "relaxed_in": "r²SCAN", "starting_structure": "a calculated one from the Alexandria database"}, "ground_state": {"method": "r²SCAN", "program": "dft", "energy_above_hull_meV_per_atom": 59}, "notes_on_the_results": {"notes": ["By their coarse meshes of k-points, the list's energies can be several meV off.", "Spins are parallel out to 3.83 Å, and opposed in all of the La2–La2 pairs at 5.24 Å and in none at 5.39 Å. The spins form (001) layers 3.8 to 5.2 Å apart, two up and two down.", "This is the lowest state found from nine collinear starts. The list's distances and energies, per magnetic atom, are from rougher runs with fewer k-points, on the structure relaxed from parallel spins. With the two compared states relaxed and with the full k-points, this state lies 53 meV per magnetic atom below the state without moments. The atoms that count as magnetic here are 2/3 of the La."]}}